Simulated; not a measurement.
{"formula": "SrCr(AsO4)2", "space_group": "C2/m", "property": "orbital make-up of the electronic states", "method": {"name": "r²SCAN+U (U = 1 eV on Cr), with Löwdin's projections of the states", "program": "our DFT code", "known_error": "In our tests on eleven compounds of Cr to Ni, VASP's U, which acts on other orbitals than our DFT code's, gave the d states 1 to 9 points more of the valence edge, in one made the lowest empty state another band's, and moved the d states' centre up by up to 0.4 eV and the anion's p down by up to 0.6 in the five where those were compared, while another choice of orbitals often changes a share by 10 to 60% of itself."}, "notes": ["Our DFT code projects the states on free atoms' orbitals, made orthogonal by Löwdin's method, and our own script averages over energy, so counts and shares are approximate.", "A shell's centre is the mean energy of the middle 80% of its filled states, over all its element's atoms, and its marks are the means around their 10% and 90% points. Its count includes its share of the bonds, so a formally empty shell has one too.", "What a shell has below the lowest energy that is counted, as in the 2s bands of N, O and F, is left out, so its count can be short.", "Energies are from the valence-band top, and states are counted down to −12 eV, or −17 for As 4s. A shell may have gaps between its marks, so its centre is a mean and needn't be a level. Weight in a distant band can pull a mark far out, and the centre too.", "The U lowers the filled states of the shell that it acts on and raises the empty ones, so these figures depend on its size.", "The shares of the highest filled and the lowest empty state are means over any states that are degenerate with them. Those within 0.3 eV can differ, since a flatter band nearby can outweigh that state.", "The rest of the states lies in shells that aren't named, such as most elements' outer s, or in no orbital, as between the atoms. Most metals' empty p shells aren't projected on, so their neighbours' counts and shares take in part of that weight.", "The empty d shell of Sr is projected on for the shares, and not for the counts.", "The d shell of Sr is wide enough to take in part of the neighbours' states, so its weight in the filled states can be too high.", "The remaining notes are on the crystal's structure and ground state.", "r²SCAN+U can choose the wrong magnetic order, or give one to a crystal that really has none."], "caution": "The crystal's structure or ground state is in some doubt; see the notes after the results.", "values": {"filled_shells": {"Cr 3d": {"electrons_per_atom": 3.9, "centre_eV": -3.01, "lower_mark_eV": -6.1, "upper_mark_eV": -0.3}, "As 4s": {"electrons_per_atom": 0.5, "centre_eV": -8.7, "lower_mark_eV": -9.0, "upper_mark_eV": -6.5}, "As 4p": {"electrons_per_atom": 1.2, "centre_eV": -4.87, "lower_mark_eV": -6.1, "upper_mark_eV": -2.2}, "O 2p": {"electrons_per_atom": 5.0, "centre_eV": -2.66, "lower_mark_eV": -6.1, "upper_mark_eV": -0.8}}, "shares_within_0.3_eV_of_the_valence_band_top_percent": {"O 2p": 56, "Cr 3d": 39, "Sr 4d": 1, "As 4p": 1, "the rest": 3}, "shares_within_0.3_eV_of_the_conduction_band_bottom_percent": {"Cr 3d": 59, "O 2p": 36, "As 4p": 2, "the rest": 3}, "shares_of_the_highest_filled_state_percent": {"O 2p": 57, "Cr 3d": 39, "Sr 4d": 1, "the rest": 3}, "shares_of_the_lowest_empty_state_percent": {"Cr 3d": 64, "O 2p": 30, "As 4p": 2, "the rest": 4}}, "structure": {"cell": {"a": 7.956, "b": 5.403, "c": 7.424, "beta": 94.3}, "sites": [["Sr", "2a", 0, 0, 0], ["Cr", "2c", 0, 0, 0.5], ["As", "4i", 0.3734, 0, 0.7107], ["O", "4i", 0.2313, 0, 0.5265], ["O", "4i", 0.3058, 0, 0.9159], ["O", "8j", 0.0057, 0.2426, 0.307]], "relaxed_in": "r²SCAN+U (U = 1 eV on Cr)", "starting_structure": "a calculated one from the Alexandria database"}, "ground_state": {"method": "r²SCAN+U", "program": "our DFT code", "energy_above_hull_meV_per_atom": 50, "magnetic_order": "antiferromagnetic"}, "notes_on_the_results": {"notes": ["The remaining notes are on the crystal's structure and ground state.", "The electrons with a U may settle in several states, and this is the lowest that a search found in this cell.", "In our tests on oxides of tetravalent or pentavalent Cr, so narrow a gap in r²SCAN with a U was typically a quarter of HSE06's. So it may be several times too narrow, though the only one that we could set against measurement was too wide."]}, "run_times": {"this_property": ["Our DFT code, r²SCAN+U single point with density of states, 2 runs (24 atoms, 112 k-points, 672-point k-mesh for the density of states, spin-polarised): 1.9 to 5.1 min each on 16 vCPUs (AMD EPYC).", "Of these, the runs added for the analysis of the shells (methods run: r²SCAN+U) used 82 vCPU-minutes.", "Of these, the runs added for the analysis of the band edges (methods run: r²SCAN+U) used 30 vCPU-minutes.", "A calculation may also rest on runs that weren't added for it."]}}